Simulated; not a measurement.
{"step": "SiBr2(CH3)2* → SiBr(CH3)2* + Br*", "face": "Mo(110)", "about": "Part of a network of reactions for the thermal atomic layer deposition of Mo on itself. The slab was cut from the crystal at rev-vdW-DF2's lattice (a = 3.149 Å), and is 6.7 Å thick, with its lowest 50% of atoms held. In rev-vdW-DF2's tests of this slab with Cl, CO and an adatom, a finer k-mesh than the energies' moved an energy of adsorption by up to 0.03 eV (1.5%), a wider cell (where the site was the same) by 0.02 eV (0.8%), and more held layers by 0.02 eV (0.9%), where the percentages are of those energies' mean size. ", "method": "Plane-wave PAW DFT in our DFT code. rev-vdW-DF2 made the structures and vibrations, from starts that learned potentials proposed, and r²SCAN+rVV10, optB88-vdW and RPBE are single points on those structures. optB88-vdW is close kin to rev-vdW-DF2, so their agreement shows little, and RPBE has no dispersion, so it binds large fragments too weakly. A star marks what is adsorbed. Each fragment is alone in its cell on a clean face, where a film that grows is crowded and rough. Energies are electronic, with no zero-point energy unless they say so. The slab is Mo64, with its lowest 32 atoms held, in a cell of 1.12 nm² by 25 Å, with a dipole correction. Its k-mesh is 2×2 shifted for structures and 3×3 for energies, which are extrapolated from a Gaussian smearing of 0.2 eV. Each energy had a search for lower electronic states. rev-vdW-DF2's also tested for a magnet, and the other methods have spin only where it found one. Wavenumbers are with the slab held still, so by the reduced mass the stretch of a bond to one of its atoms is too low, by up to about half where that atom is much the lighter. Reactants and products are each at their lowest found, and apart, from runs that aren't among those timed here. For a metal complex that any cycle doses, a whole silane, H2, O2, O3 and N2O, that is only among the forms in which it lands from the gas. Free molecules and solids were relaxed in rev-vdW-DF2 too, in cells and meshes of their own, and each method has one cutoff for them and the slab. Atoms count as bonded within 1.22 times the sum of their covalent radii plus 0.1 Å, and hollows of different stacking aren't told apart.", "search": "The learned potential PET-MAD began 18 scans and 40 guesses with the bonds half made, and refined the lowest, which it also tried at 24 other places. Another learned potential climbed from 32 copies of the lowest tops. DFT tried 4 of the lowest paths, and a lower one may exist. Moves between sites and conformers are taken to be faster than the step. One calculator jumped between all these structures, which is the likely cause of any warning on its trajectory's energy.", "known_errors": ["Against 15 barriers of small molecules on Ru, Rh, Ir and NiAl, derived from measurements (three are those of functionals that match molecular beams, one of them RPBE), the mean absolute error was 0.41 eV (46% of the mean size) in rev-vdW-DF2, 0.50 (55%) in r²SCAN+rVV10, 0.35 (39%) in optB88-vdW and 0.16 (18%) in RPBE. On average rev-vdW-DF2 put the 7 from the gas 0.56 eV (77%) too low, the 5 splittings on the surface 0.29 eV (31%) too low and the 3 recombinations 0.28 eV (22%) too high. In rev-vdW-DF2, 29 differences between them of over 0.2 eV (0.87 on average) were 58% off, and 86% had the right sign. So rev-vdW-DF2 missed our pass mark (0.2 eV and 25%, with differences under 50% off and 85% right in sign). RPBE met it. Trends between faces are barely tested. No measured case had a halogen, a precursor or a large ligand, or was on Mo or a silicide.", "A random 162 steps were searched again on PET-MAD alone, about three times as hard and from another seed. In rev-vdW-DF2 its top was over 0.1 eV lower (about 14% of a typical barrier) in 24, and that much higher in 11. Only 10 of the lower ones were converged saddles that lead to the products, and those were at most 0.5 eV lower.", "As a test of the program alone, VASP made r²SCAN+rVV10 single points on the same structures for 1099 steps of smaller fragments without spin. Its barriers differed from our DFT code's by a mean 0.004 eV (0.6% of their mean size), and by at most 0.03."], "outcome": "The top is a saddle that was converged on DFT's forces, with a negative curvature along its mode. DFT relaxations from its two sides gave the structures before and after it. Those could stop at 0.05 eV/Å, so either may be a shelf and no true minimum.", "top_above_the_reactants_eV": {"rev-vdW-DF2": 0.15, "r²SCAN+rVV10": 0.2, "optB88-vdW": 0.19, "RPBE": 0.3, "range": "0.15 eV, 71% of their mean size (0.05 eV without RPBE)"}, "top_above_the_free_molecule_eV": {"rev-vdW-DF2": -0.8, "r²SCAN+rVV10": -0.87, "optB88-vdW": -0.82, "RPBE": 0.45, "range": "1.32 eV, 180% of their mean size (0.07 eV without RPBE)", "signs": "differ, but only by RPBE's"}, "reaction_energy_eV": {"rev-vdW-DF2": -0.22, "r²SCAN+rVV10": -0.18, "optB88-vdW": -0.19, "RPBE": 0.18, "range": "0.40 eV, 208% of their mean size (0.04 eV without RPBE)", "signs": "differ, but only by RPBE's"}, "rates": {"about": "By transition-state theory, at kT/h over the highest in free energy of the top and the two sides, with no tunnelling, diffusion or count of equivalent paths. Where two fragments meet, a constant is per site, and is to be multiplied by both coverages. The adsorbate's atoms vibrate harmonically on a rigid slab, with imaginary modes and those under 50 cm⁻¹ raised to that, which understates the entropy of what is loosely bound.", "°C": [200, 300, 400], "forward": {"rev-vdW-DF2_zero_point_change_to_the_top_eV": -0.02, "rev-vdW-DF2_prefactor_over_the_top_at_300_°C_per_s": "2.7e+12", "log10_rate_constant_per_s": {"rev-vdW-DF2": [11.0, 11.3, 11.4], "r²SCAN+rVV10": [10.5, 10.9, 11.1], "optB88-vdW": [10.6, 10.9, 11.2], "RPBE": [9.4, 9.9, 10.3], "range": [1.6, 1.4, 1.1], "range_without_RPBE": [0.5, 0.4, 0.3]}}, "backward": {"rev-vdW-DF2_zero_point_change_to_the_top_eV": 0.08, "rev-vdW-DF2_prefactor_over_the_top_at_300_°C_per_s": "1.7e+12", "log10_rate_constant_per_s": {"rev-vdW-DF2": [7.4, 8.3, 8.8], "r²SCAN+rVV10": [7.4, 8.2, 8.8], "optB88-vdW": [7.3, 8.2, 8.8], "RPBE": [10.1, 10.4, 10.7], "range": [2.8, 2.2, 1.9], "range_without_RPBE": [0.1, 0.1, 0.0]}}, "from_the_gas": {"about": "Of an ideal gas that is trapped at every collision, and then either leaves or takes this step, on 15 sites a nm².", "collisions_per_site_and_s_at_10_Pa": [5500.0, 5000.0, 4600.0], "log10_chance_per_collision": {"rev-vdW-DF2": [0.0, 0.0, 0.0], "r²SCAN+rVV10": [0.0, 0.0, 0.0], "optB88-vdW": [0.0, 0.0, 0.0], "RPBE": [-9.4, -8.4, -7.7], "range": [9.4, 8.4, 7.7], "range_without_RPBE": [0.0, 0.0, 0.0]}}}, "in_rev-vdW-DF2": {"apart": {"SiBr2(CH3)2*": "Br to 1 Mo (×2)", "Br*": "Br to 3 Mo", "SiBr(CH3)2*": "Br to 3 Mo"}, "along_the_path": {"before": {"eV_against_the_top_on_the_structures_mesh": -0.08, "parting_Si5–Br11_Å": 2.36, "bonded": "Br to 1 Mo; Br to 2 Mo"}, "top": {"eV_against_the_top_on_the_structures_mesh": 0.0, "parting_Si5–Br11_Å": 2.45, "bonded": "Br to 1 Mo; Br to 2 Mo"}, "after": {"eV_against_the_top_on_the_structures_mesh": -2.78, "parting_Si5–Br11_Å": 3.15, "bonded": "Si to 3 Mo; C to 1 Mo; Br to 3 Mo (×2)"}}, "at_the_top": {"bonds_to_the_slab_Å": {"Br10–Mo(s)": [2.79], "Br11–Mo(s)": [2.72, 2.73]}, "own_bonds_Å": {"C1–Si5": 1.87, "Si5–C6": 1.86, "Si5–Br10": 2.31, "Si5–Br11": 2.45}, "bader_charge_e": -0.22, "bader_charges_e": {"C1": -0.72, "Si5": 2.29, "C6": -0.76, "Br10": -0.65, "Br11": -0.58}, "work_function_eV": {"clean": 4.84, "with_it": 3.59}, "d_band_centre_of_the_bonded_atoms_when_clean_eV": -0.21, "largest_move_of_a_slab_atom_Å": 0.1, "wavenumbers_cm-1": "94i 35 40 54 68 82 101 114 130 148 153 171 180 239 327 638 678 729 763 771 830 1228 1238 1371 1381 1397 1405 2904 2941 2981 3011 3016 3033", "structure_Å": "C1 0.00 0.00 5.15; H2 -0.84 0.54 5.60; H3 0.83 0.70 4.99; H4 0.33 -0.78 5.85; Si5 -0.53 -0.78 3.53; C6 -1.97 -1.95 3.71; H7 -1.73 -2.69 4.48; H8 -2.21 -2.48 2.77; H9 -2.86 -1.38 4.02; Br10 1.35 -1.93 2.84; Br11 -1.24 1.24 2.34; Mo(s) 0.95 -1.64 0.09; Mo(s) -2.70 0.96 0.04; Mo(s) 0.14 0.90 0.03"}}, "notes": ["SiBr2(CH3)2* is taken as it lands from the gas, with no full bond from its Si to the slab. A form with one may be much lower, and may be the one in which it lands on another face.", "In RPBE the reactant lies above the free molecule at this structure, so that method's rates here mean little."], "run_times": ["a search for a fragment's poses with the learned potential PET-MAD (75 atoms): 295 s on 16 vCPUs (AMD EPYC).", "a search for a step's saddles with the learned potential PET-MAD (75 atoms): 1,123 s on 16 vCPUs (Intel Xeon).", "rev-vdW-DF2 search for a saddle and its ends in our DFT code, with the learned potential PET-MAD choosing the steps, 2 runs (75 atoms): 1,294 to 1,755 s each on 16 vCPUs (AMD EPYC, Intel Xeon).", "rev-vdW-DF2 relaxation of a slab in our DFT code (64 atoms): 29 s on 16 vCPUs (AMD EPYC).", "rev-vdW-DF2 single point on a slab in our DFT code, with a search for lower electronic states, 3 runs (64 to 75 atoms): 20 to 486 s each on 16 vCPUs (AMD EPYC).", "r²SCAN+rVV10 single point on a slab in our DFT code, with a search for lower electronic states, 2 runs (64 to 75 atoms): 166 to 426 s each on 16 vCPUs (AMD EPYC, Intel Xeon).", "optB88-vdW single point on a slab in our DFT code, with a search for lower electronic states, 2 runs (64 to 75 atoms): 41 to 70 s each on 16 vCPUs (AMD EPYC).", "RPBE single point on a slab in our DFT code, with a search for lower electronic states, 2 runs (64 to 75 atoms): 43 to 45 s each on 16 vCPUs (AMD EPYC).", "searches for saddles and their ends with a learned potential, and not DFT (75 atoms): 22 s on one shared H100.", "rev-vdW-DF2 force constants of an adsorbate by finite differences in our DFT code, 2 runs (75 atoms): 638 to 677 s each on 16 vCPUs (AMD EPYC, Intel Xeon)."]}